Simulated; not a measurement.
{"formula": "Ba6ON2F3", "space_group": "C2/m", "property": "optical response and colour of a metal", "method": {"name": "r²SCAN", "program": "dft", "known_error": "In our tests on 21 metals, its reflectance near 633 nm missed the measured one by 4 percentage points in the median, but by 19 to 28 in copper, TiN and AuAl₂, and in an earlier test by 38 in VN."}, "notes": ["The spectrum is that of independent particles, without local fields or spin–orbit coupling. The free electrons' damping isn't calculated, but taken as 0.1 eV. The transitions between bands are smeared by 0.1 eV, and their lifetimes, which would smooth peaks and dips, are left out.", "A reflectance is a flat surface's at normal incidence, and the colour is that of its mirror reflection in daylight. They and ε are means over polarisations. The film is free-standing and has that mean ε, and the sunlight is AM1.5G. The sphere is far smaller than the wavelength, and a value for a range is a mean over photon energy.", "The lowest plasmon is taken as the first energy at which ε₁ rises through zero with an ε₂ under 2, or under 5 if that zero is sharp. The strongest peak of energy loss can lie far higher."], "structure": {"cell": {"a": 6.854, "b": 11.864, "c": 6.941, "beta": 109.23}, "sites": [["Ba", "4i", 0.2587, 0, 0.7694], ["Ba", "8j", 0.2439, 0.1673, 0.23], ["O", "2a", 0, 0, 0], ["N", "4g", 0, 0.3343, 0], ["F", "2d", 0, 0.5, 0.5], ["F", "4h", 0, 0.1728, 0.5]], "relaxed_in": "r²SCAN", "starting_structure": "a calculated one from the Alexandria database"}, "values": {"unscreened_plasma_energy_of_free_electrons_eV": 2.72, "least_unscreened_plasma_energy_over_polarisations_eV": 2.67, "polarisation_of_plasmon_and_onset": "none, as they are those of the mean ε", "lowest_plasmon_eV": 1.26, "interband_onset_eV": null, "width_of_clear_window_above_plasmon_eV": 0.94, "reflectance_percent": {"450 nm": 15, "550 nm": 12, "633 nm": 10, "650 nm": 9}, "permittivity_at_633_nm": {"ε1": 3.5, "ε2": 0.78}, "interband_ε2": {"0.5 eV": 0.32, "0.75 eV": 0.08, "1 eV": 0.04, "1.25 eV": 0.04, "1.5 eV": 0.14, "2 eV": 0.74, "3 eV": 1.8, "5 eV": 4.0}, "colour_CIELAB": {"L*": 41, "a*": -3, "b*": -6, "C*": 6}, "sunlight_absorbed_by_an_opaque_piece_percent": 73, "daylight_through_a_10_nm_film_percent": 86, "width_of_hyperbolic_range_eV": 0.0, "absorption_of_a_small_sphere_in_water_um2_per_um3": {"400 to 700 nm": 6.0, "700 to 1350 nm": 18}, "mean_interband_ε2_from_800_to_2500_nm": 0.09}, "ground_state": {"method": "r²SCAN", "program": "dft", "energy_above_hull_meV_per_atom": 39, "magnetic_order": "none"}, "notes_on_the_results": {"notes": ["The free electrons' plasma energy is 2.72 eV (2.8 at 43° from a, 2.7 along b and 2.7 at 24° from c). With the transitions between bands, the lowest plasmon lies at 1.26 eV, where the mean ε₁ rises through zero and ε₂, with the free electrons' part, is 0.41.", "Up to 8 eV, the mean ε₂ of the transitions between bands has local peaks of 4.0 at 5.0 eV and 5.2 at 7.2 eV. It is already over 1 at 0.3 eV, the lowest energy that is looked at, so no onset is given. But it falls under 1 higher up. Counting only energies below 5 eV, it stays there longest from 0.37 eV, and that stretch ends at 2.21 eV. It stays under 1 from the plasmon up to 2.21 eV, which is a clear window of 0.94 eV.", "Between 0.5 and 5 eV, a small sphere of it in water absorbs with its most prominent peak at 0.98 eV, where its cross-section for each volume is 127 μm² per μm³ and ε is −3.5 + 0.80i. The sphere's plasmon needs ε₁ near −3.5 and a small ε₂.", "From 7.62 eV to 7.75 eV, ε₁ is negative for one polarisation and positive for another, and that is the widest of several such stretches. But to count as hyperbolic it has to be larger in size than ε₂ in both, and no such range is 0.05 eV wide. Within that stretch it comes nearest at 7.69 eV, where ε is −0.23 + 2.7i along a and 0.24 + 2.6i perpendicular to the ab plane.", "The remaining notes are on the crystal's structure and ground state.", "The ground state's Fermi level lies about 0.6 eV above a gap of about 1.2 eV, with 1 electron between them for every 12 atoms."]}, "run_times": {"this_property": ["r²SCAN single point with independent-particle optics (12 atoms, 240 k-points, 157 bands, k·p interpolation between the k-points): 61 s on 16 vCPUs (AMD EPYC)."]}}